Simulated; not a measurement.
{"formula": "SrCaZnBi2", "space_group": "Cmc2_1", "property": "refractive index and optical absorption", "method": {"name": "r²SCAN+rVV10 by independent particles, moved to HSE06's gap, without excitons, local fields, phonons or spin–orbit coupling", "program": "dft", "known_error": "In our test on PbTe, whose gap spin–orbit coupling nearly closes, this method falsely made it a solar cell of 28% efficiency."}, "notes": ["If p, d or f levels of Bi form a band edge, spin–orbit coupling mixes them, which can shrink the spread between polarisations.", "The remaining notes are on the crystal's structure and ground state.", "Without spin–orbit coupling, the gap in r²SCAN+rVV10 of a compound of Pb, Bi or Po can be far wider than the real one, as it is in PbTe and Bi₂Te₃.", "With spin–orbit coupling a gap in r²SCAN+rVV10 is usually too narrow, so it needn't be nearer the real one than the gap without."], "caution": "Some of these results are doubtful; see the notes after them.", "values": {"refractive_index_at_long_wavelengths": 3.77, "electronic_permittivity": 14.2, "refractive_index_at_589_nm": 4.59, "refractive_index_at_589_nm_by_polarisation": {"along a": 4.59, "along b": 4.66, "along c": 4.55}, "birefringence_at_long_wavelengths": 0.06, "birefringence_at_589_nm": 0.108, "abbe_number": null, "onset_of_direct_absorption_at_1_per_μm_eV": 0.45, "onset_above_band_gap_eV": 0.06, "onset_of_direct_absorption_at_10_per_μm_eV": 1.73, "direct_absorption_at_589_nm_per_μm": 19, "efficiency_of_an_ideal_solar_cell_0.5_μm_thick_by_direct_absorption_percent": 8.5}, "structure": {"cell": {"a": 4.693, "b": 17.901, "c": 7.327}, "sites": [["Sr", "4a", 0, 0.2024, 0], ["Ca", "4a", 0, 0.0142, 0.2841], ["Zn", "4a", 0, 0.4105, 0.124], ["Bi", "4a", 0, 0.1637, 0.5214], ["Bi", "4a", 0, 0.4341, 0.5093]], "relaxed_in": "r²SCAN+rVV10", "starting_structure": "a calculated one, made by putting other elements into a structure from the Materials Project or the Crystallography Open Database and relaxing it with the learned potential PET-OMat"}, "ground_state": {"method": "r²SCAN+rVV10", "program": "dft", "energy_above_hull_meV_per_atom": 0, "magnetic_order": "none"}, "notes_on_the_results": {"notes": ["Spin–orbit coupling takes much of HSE06's gap, so this spectrum, which lacks it, may be far from the real one.", "Every transition is moved up by 0.05 eV, which makes the least direct gap 0.42 eV, as in HSE06. The band gap in HSE06 is 0.39 eV, and without phonons nothing is absorbed between the two.", "The transition across r²SCAN+rVV10's least direct gap, at Γ, is allowed: its Kane energy 2|p|²/m is 2.65 eV, as a mean over polarisations (0.00 along a, 0.00 along b and 7.9 along c). Another strong transition lies only 0.08 eV higher, and isn't counted.", "Some polarisation reaches 1 per μm at 0.42 eV, and at 0.61 eV all of them do, a spread of 0.19 eV. By axis, it is first reached at 0.58 eV along a, 0.61 eV along b and 0.42 eV along c.", "Up to 7 eV, the mean ε₂, smoothed, has peaks of 2.3 at 0.7 eV and 22 at 2.7 eV.", "Light of 589 nm lies above the direct gap, so the index there is the real part of a complex one, which we haven't tested and which can change fast with the wavelength. The mean index rises by 0.3241 from 656 to 486 nm, for an Abbe number of 11.1, which doesn't count, since the crystal absorbs at or near those wavelengths.", "Sunlight (AM1.5G) offers 67.1 mA/cm² above the band gap of 0.39 eV, of which a film 500 nm thick on a mirror, with no reflection at its front, absorbs 63.6. With only the radiative loss of a perfect absorber with that gap, a film's efficiency would be 8.5%.", "Spin–orbit coupling, which is left out, leaves little or no band gap, and may move the onsets too. A solar cell's efficiency could be far from this one.", "The onsets share the error of HSE06's gap. In our tests on 27 semiconductors to which it gave under 1 eV, HSE06 missed the measured gap by 0.2 eV on average."]}, "run_times": {"this_property": ["HSE06 single point with band energies, 2 runs (10 atoms, 48 k-points): 38 s (bands at 1 k-point) and 42 s (bands at 4 k-points) on 16 vCPUs (AMD EPYC).", "r²SCAN+rVV10 single point with independent-particle optics, 2 runs (10 atoms, 135 k-points): 61 s (1 k-point for the optics, 34 empty bands) and 13 min (74 empty bands) on 4 vCPUs (AMD EPYC).", "Together these used 77 vCPU-minutes."]}}